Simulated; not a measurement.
{"formula": "BaErCuSe3", "space_group": "Cmcm", "property": "band gap's change with temperature", "method": {"name": "the non-adiabatic theory of Allen, Heine and Cardona, with r²SCAN's electrons and harmonic phonons from displaced atoms in a supercell", "program": "VASP 6.6.1, with our DFT code for the Born charges, the electronic permittivity and the expansion's effect on the gap; UPET 0.3.1 for the learned potentials; phonopy 4.13.0 to test the phonons; and our own scripts for the force constants, the longest polar waves, Fröhlich's estimate and the expansion", "known_error": "In our tests on tetrahedral group IV, III–V and II–VI semiconductors, 12 slopes near 300 K were typically 12% off measurement, mostly too gentle, and 15 zero-point shifts 40% off (most against the values in Miglio et al., arXiv:2011.12765), mostly too large in size, but other crystals may err far more: in LiH the method missed nearly all of the gap's measured fall from 0 to 300 K."}, "notes": ["Each shift, and each change of the cell, is from the static crystal, whose atoms are at rest. A band edge's shift is positive upward in energy. The edges' wave vectors are the ground state's, and a real or warm crystal may order its valleys otherwise. Excitons, spin–orbit coupling and the phonons' anharmonicity are left out.", "The thermal expansion is by the quasi-harmonic approximation to first order, in the learned potential PET-OMat, on a structure that the potential relaxed and DFT didn't. Its strains are put on the cell that is given, and DFT gives their effect on the gap.", "Such potentials' expansions are typically 10 to 20% off measurement, and sometimes far more, and they often err on which axis expands more.", "Of the learned potentials that we use for expansion, no other suits all its elements, to check it by.", "The phonons were calculated in one supercell, of 72 atoms and with one wave vector for its electrons, and interpolated to a mesh of 18×18×8, with a correction for longer polar waves.", "A broadening of the levels by 20 meV leaves the polar phonons' part of the slope unsure by about 20%, and usually too steep.", "Those runs hold the 4f electrons of Er in the core.", "The vibrations are calculated without rVV10, in the cell that was relaxed with it.", "The real gap of some compounds of Cu widens with warming. If this is such a crystal, even the slope's sign may be wrong. After our tests, and with our DFT code, this method gave PbTe +0.03 meV/K in all and −0.08 at a fixed lattice, against a measured +0.3 to +0.5 (quoted in arXiv:1809.02643).", "Fröhlich's binding, αħω, is what the field of the polar phonons alone would give a carrier at its band edge, and is only for comparison. Its mass is the square of the mean of √m over directions and over the edge's bands, a polar phonon's energy from the edge.", "A band edge's k is in the reciprocal vectors of the cell that is given.", "The remaining notes are on the crystal's structure and ground state.", "Er is calculated as trivalent, with its 4f electrons held in the core, so their moment and levels are left out. Its PAW file is pslibrary's, regenerated with an added f projector that was set by agreement with VASP.", "r²SCAN+rVV10 puts Cu's and Ag's filled d levels too high, so such a compound's gap is typically 0.6 to 1.1 eV too narrow, and can close."], "caution": "Some of these results are doubtful; see the notes after them.", "structure": {"cell": {"a": 4.121, "b": 13.897, "c": 10.49}, "sites": [["Ba", "4c", 0, 0.2536, 0.25], ["Er", "4a", 0, 0, 0], ["Cu", "4c", 0, 0.5329, 0.25], ["Se", "4c", 0, 0.9325, 0.25], ["Se", "8f", 0, 0.366, 0.5594]], "relaxed_in": "r²SCAN+rVV10", "starting_structure": "a calculated one from the Open Quantum Materials Database"}, "values": {"slope_at_300_K_meV_per_K": null, "zero_point_shift_meV": null, "shift_at_300_K_meV": null, "change_from_0_to_300_K_meV": null, "band_gap_at_300_K_in_r²SCAN+rVV10_eV": null, "by_vibrations_at_a_fixed_lattice": {"slope_at_300_K_meV_per_K": -0.23, "zero_point_shift_meV": -76, "shift_at_300_K_meV": -122}, "valence_edge_at_a_fixed_lattice": {"at": "Γ", "slope_at_300_K_meV_per_K": 0.11, "zero_point_shift_meV": 37, "shift_at_300_K_meV": 59}, "conduction_edge_at_a_fixed_lattice": {"at": "the zone-boundary point k = (0, 1, 0)", "slope_at_300_K_meV_per_K": -0.12, "zero_point_shift_meV": -39, "shift_at_300_K_meV": -63}, "frohlich_coupling": {"hole": 1.6, "electron": 1.5}, "frohlich_binding_meV": {"hole": 34, "electron": 33}, "frohlich_mass_m_e": {"hole": 0.63, "electron": 0.58}, "mean_electronic_permittivity": 6.8, "mean_static_permittivity": 14.5, "mean_polar_phonon_meV": 22, "mean_phonon_meV": 15, "rms_displacement_along_one_axis_pm": {"Cu": {"0 K": 5.2, "300 K": 11.9}, "Se": {"0 K": 4.2, "300 K": 9.2}, "Ba": {"0 K": 4.1, "300 K": 10.8}, "Er": {"0 K": 3.5, "300 K": 9.0}}}, "ground_state": {"method": "r²SCAN+rVV10", "program": "our DFT code", "energy_above_hull_meV_per_atom": 0, "band_gap_eV": 1.17, "magnetic_order_without_4f_moments": "none"}, "notes_on_the_results": {"notes": ["The expansion changes the volume by +0.41% at 0 K and +1.62% at 300 K, by which temperature it has changed a by +0.51%, b by +0.49% and c by +0.61%.", "That would move the gap by +7 meV at 0 K and +24 meV at 300 K, with a slope of +0.070 meV/K.", "With that expansion the gap's shifts at 0 and 300 K would be −70 and −98 meV, with a slope of −0.158 meV/K. Those totals are too unsure to be among the values, and the shifts at a fixed lattice aren't those of a real crystal.", "Halving that mesh moves the shifts at 0 and 300 K by 17 and 9 meV, and the slope by 0.04 meV/K.", "The conduction edge's shift was taken 0.05 Å⁻¹ from it, at the nearest point that the sums' meshes hold, which makes it less sure.", "In VASP's runs for the vibrations, the gap between the wave vectors of the ground state's edges is 1.21 eV before any shift."]}, "run_times": {"this_property": ["Our DFT code, r²SCAN single point (12 atoms, 96 k-points): 11 s on 4 vCPUs (AMD EPYC).", "Our DFT code, r²SCAN DFPT permittivity and Born charges with their ground state (12 atoms, 96 k-points, 96-point k-mesh for the field's response in a reduced basis): 6.2 min on 16 vCPUs (AMD EPYC).", "The learned potential PET-OMat, relaxation, and quasi-harmonic phonons in supercells (12-atom unit cell): 2.3 min on 4 vCPUs (AMD EPYC).", "Our DFT code, r²SCAN+rVV10 single point, 4 runs (12 atoms, 144 k-points): 35 s each on 4 vCPUs (Intel Xeon), summing to 2.3 min.", "Our DFT code, r²SCAN+rVV10 single point with band energies, 2 runs (12 atoms, 48 k-points, bands at 31 k-points): 29 s each on 4 vCPUs (Intel Xeon).", "Our DFT code, r²SCAN+rVV10 single point with band energies, 2 runs (12 atoms, 48 k-points, bands at 54 k-points): 12 to 16 s each on 16 vCPUs (Intel Xeon)."]}}